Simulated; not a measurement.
{"material": "amorphous Si₉₅H₅ at 2.404 g/cm³", "nominal_atomic_percent": {"H": 5.0, "Si": 95.0}, "how_its_cells_were_made": "Learned potentials (NEPs) cooled 6 melts of about 104 atoms (starting temperature 1900 to 2200 K) at 4.3 to 18 K/ps, at the stated density. Of several coolings of each, the amorphous one of lowest energy was annealed by the learned potential PET-MAD. The amorphous ones were 5 from NEP89 and 1 from the NEP fitted to PBEsol. VASP, in r²SCAN+rVV10 without spin, then relaxed each glass's atoms at 0 K. Springs hindered gas molecules from forming while it was hot. The density is an input. So fast a quench leaves far more dangling bonds than a real film has, and the composition may really crystallise or unmix.", "cell": "Number 5 of 6. One cell's values scatter about the glass's.", "atoms_in_the_cell": {"H": 6, "Si": 99}, "structure": {"method": "A learned potential's quench, last relaxed in r²SCAN+rVV10 by our DFT code.", "cubic_cell_side_angstrom": 12.439, "positions_angstrom": {"H": [[9.28, 5.08, 12.24], [8.84, 6.72, 3.77], [3.5, 4.95, 2.27], [5.1, 6.47, 6.92], [2.8, 1.27, 8.42], [11.17, 12.42, 10.71]], "Si": [[5.03, 12.06, 6.86], [8.67, 8.58, 1.87], [2.31, 5.58, 1.61], [4.77, 9.72, 7.09], [4.16, 10.96, 0.19], [7.04, 10.53, 4.58], [5.6, 12.3, 4.6], [1.91, 11.28, 9.84], [7.59, 9.94, 11.23], [11.13, 5.35, 2.11], [11.75, 2.87, 6.46], [10.9, 3.73, 10.28], [7.77, 7.11, 6.21], [6.68, 0.34, 8.43], [6.13, 8.63, 5.52], [7.41, 10.44, 2.33], [8.98, 5.54, 2.89], [0.72, 2.44, 1.09], [10.99, 3.21, 1.3], [9.46, 3.6, 12.11], [2.49, 9.39, 0.56], [4.68, 7.63, 3.97], [8.25, 11.71, 9.81], [7.32, 6.56, 1.44], [12.3, 1.87, 4.46], [3.76, 2.83, 5.97], [1.15, 7.0, 9.79], [9.51, 9.33, 12.29], [6.05, 9.83, 0.64], [11.63, 6.38, 6.11], [2.49, 4.72, 6.59], [3.89, 3.89, 11.67], [9.97, 6.37, 9.24], [7.1, 4.35, 10.05], [10.51, 10.99, 4.01], [12.12, 8.65, 10.4], [6.95, 8.11, 10.05], [8.84, 1.88, 4.4], [9.95, 7.84, 5.52], [11.33, 10.6, 0.61], [12.12, 6.1, 8.29], [7.9, 0.1, 1.48], [3.02, 0.87, 6.98], [6.0, 3.28, 6.66], [0.77, 10.27, 11.65], [6.74, 6.24, 11.46], [4.1, 5.81, 7.83], [5.33, 2.77, 0.61], [1.76, 4.09, 12.37], [10.19, 4.52, 6.41], [6.84, 5.1, 5.47], [0.24, 5.34, 11.21], [2.69, 8.71, 6.92], [0.14, 12.02, 4.46], [10.58, 1.78, 2.96], [0.72, 5.22, 3.21], [3.75, 0.16, 3.23], [8.73, 4.12, 4.67], [12.1, 8.68, 1.86], [1.3, 6.2, 5.13], [9.14, 4.16, 8.71], [7.33, 2.79, 11.76], [11.78, 6.75, 0.45], [4.92, 9.03, 9.31], [0.72, 4.0, 7.94], [3.54, 2.43, 3.73], [1.26, 10.32, 7.81], [0.95, 12.21, 6.61], [1.68, 9.33, 2.73], [3.4, 7.27, 0.53], [11.54, 9.93, 8.57], [1.81, 1.06, 10.57], [1.65, 11.65, 2.74], [5.49, 3.32, 2.82], [4.42, 6.12, 11.27], [3.89, 2.3, 10.01], [10.33, 7.47, 11.27], [1.77, 0.51, 0.55], [9.0, 11.16, 5.79], [4.15, 10.96, 10.35], [8.44, 7.85, 8.3], [0.09, 2.26, 9.44], [3.43, 7.23, 9.45], [10.59, 11.88, 9.44], [9.74, 9.45, 7.19], [7.37, 0.51, 11.6], [2.46, 8.18, 4.65], [10.2, 12.18, 1.99], [1.39, 3.02, 3.22], [5.81, 5.59, 3.43], [11.53, 0.82, 7.72], [5.17, 3.92, 8.73], [5.37, 0.51, 10.31], [9.36, 0.92, 6.44], [10.4, 8.72, 3.43], [4.09, 0.71, 1.0], [6.88, 1.39, 3.31], [7.84, 2.19, 7.65], [5.27, 7.89, 1.73]]}}, "density": {"method": "It's an input.", "g_per_cm3": 2.4}, "pressure": {"method": "The static pressure at that density, in r²SCAN+rVV10 by our DFT code.", "known_error": "It was within 1.5 GPa of VASP's in 19 films. It depends on the quench, and isn't a prediction of a deposited film's stress.", "gpa": 4.1}, "thermal_conductivity": {"method": "Calculated by the harmonic theory of Allen and Feldman, in r²SCAN+rVV10 without spin, by our plane-wave PAW DFT code. That relaxed the cell's atoms again at its volume, to 0.003 eV/Å, and found its force constants by perturbation theory, at 500 eV and the k-point (¼, ¼, ¼). They were interpolated to 4×4×4 wavevectors. The long-ranged forces of the Born charges are left out in this cell, where the filled and empty levels at that k-point, which may be a defect's, lie within 0.5 eV, and the levels there are smeared by 0.05 eV. A mode's diffusivity sums its couplings to the others by the heat flux, and we gave that sum's delta function a Gaussian's standard deviation of 1.1 meV, which is four spacings of the lower half of the modes. The modes have Bose–Einstein statistics, and the structure is frozen at every temperature. Anharmonicity, the long free paths of sound waves, any electrons' heat and a film's interfaces are left out.", "known_error": "It failed its check, and can read far too low. For 17 films of silicon nitride, silicon and carbon at room temperature, it gave a median 0.7 of the measured value, and 0.4 to 1.0 for eight in ten. It told them apart no better than one constant does. Hydrogenated silicon came out at a third of the measured value, and a bulk diamond-like carbon at under a tenth. Three carbon films read 0.8 to 1.5 at room temperature, and 0.4 to 0.9 at 100 K.", "cautions": ["Some of these results are doubtful; see the notes after them."], "at_300_k_w_per_m_k": 0.754, "along_x_y_and_z_at_300_k_w_per_m_k": [0.801, 0.709, 0.752], "by_temperature_w_per_m_k": {"100 K": 0.458, "150 K": 0.596, "200 K": 0.676, "250 K": 0.724, "300 K": 0.754, "400 K": 0.788, "500 K": 0.804, "600 K": 0.814}, "notes_on_the_results": {"cautions": ["In this cell, halving or doubling the Gaussian changes the value at 100 K by 16%."]}}, "run_times": ["r²SCAN+rVV10 relaxation, perturbation theory and Allen–Feldman sums in our DFT code (105 atoms): 1,624 s on 16 vCPUs (AMD EPYC)."]}